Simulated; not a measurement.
{"formula": "YbHCl", "space_group": "P4/nmm", "property": "spin–orbit splittings at the band edges", "method": {"name": "r²SCAN with spin–orbit coupling", "program": "dft", "known_error": "In our tests on 11 semiconductors with no atom heavier than tellurium, r²SCAN's split-off energies were typically 5% under the measured ones (in Carrier and Wei, arXiv:cond-mat/0403409), while its gaps are usually too narrow, and its spin splittings have had only one test against measurement (Sakano et al., arXiv:1205.3005)."}, "notes": ["The bands, and so the gap, were made self-consistent with spin–orbit coupling, with no atom moved.", "The crystal has an inversion, which with time reversal keeps every level twofold, so no band's spins are split.", "Coordinates of k are in the reciprocal axes of the conventional cell.", "The remaining notes are on the crystal's structure and ground state.", "r²SCAN binds trivalent Yb too weakly, by about 0.6 eV for each Yb atom beyond its usual error, and divalent YbCl₂ by 0.4, in our tests against measurement.", "r²SCAN puts ytterbium's filled 4f states too high, so the real gap may be much wider than r²SCAN's.", "The ground state's two gaps alone don't show whether spin–orbit coupling has inverted the bands.", "With spin–orbit coupling a gap in r²SCAN is usually too narrow, unless the bands are inverted, so it needn't be nearer the real one than the gap without."], "structure": {"origin_choice": 2, "cell": {"a": 3.76, "c": 6.861}, "sites": [["Yb", "2c", 0.25, 0.25, 0.1918], ["H", "2a", 0.75, 0.25, 0], ["Cl", "2c", 0.25, 0.25, 0.651]], "relaxed_in": "r²SCAN", "starting_structure": "a calculated one from the Materials Project"}, "values": {"r²SCAN_gap_without_the_coupling_eV": 0.55, "r²SCAN_gap_with_the_coupling_eV": 0.18, "valence_top_at": "near k = (0.33, 0, 0)", "conduction_bottom_at": "Z", "valence_spin_splitting_meV": 0, "valence_spin_splitting_coefficient_α_eV_Å": 0, "conduction_spin_splitting_meV": 0, "conduction_spin_splitting_coefficient_α_eV_Å": 0}, "ground_state": {"method": "r²SCAN", "program": "dft", "energy_above_hull_meV_per_atom": 0, "magnetic_order": "none"}, "notes_on_the_results": {"notes": ["Without the coupling, neither edge is a threefold level that lies clear of the other bands, so no split-off energy is given."]}, "run_times": {"this_property": ["r²SCAN+SOC single point with band energies (6 atoms, 150 k-points, with a search for the band edges over many further k-points): 20 s on 16 vCPUs (AMD EPYC)."]}}